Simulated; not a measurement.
{"formula": "Sc6IrTe2", "space_group": "P-62m", "property": "a calculation that gave no result", "of": {"calculation": "the spins' linear response", "settings": {"transition": "Curie", "functional": "r2SCAN"}}, "method": {"name": "the spins' linear response, for the crystal as relaxed in r²SCAN", "program": "dft"}, "caution": "The crystal's structure or ground state is in some doubt; see the notes after the results.", "structure": {"cell": {"a": 7.747, "c": 3.832}, "sites": [["Sc", "3f", 0.3874, 0, 0], ["Sc", "3g", 0.7597, 0, 0.5], ["Ir", "1a", 0, 0, 0], ["Te", "2d", "1/3", "2/3", 0.5]], "relaxed_in": "r²SCAN", "starting_structure": "a calculated one from the Materials Cloud three-dimensional crystals database, as copied in the data set Massive Atomic Diversity"}, "ground_state": {"method": "r²SCAN", "program": "dft", "energy_above_hull_meV_per_atom": 8, "magnetic_order": "ferromagnetic", "kind_of_order_is_decided_in_this_method": false}, "notes_on_the_results": {"notes": ["The calculation in r²SCAN gave no ordering temperature. In this calculation the moments die, so there is nothing to couple.", "The remaining notes are on the crystal's structure and ground state.", "The magnetic order is undecided, since the lowest states are too close to rank with confidence. DFT often gives a metal weak moments that the real one lacks, so this one's may not be real."]}, "run_times": {"this_calculation": ["r²SCAN single point (9 atoms, 112 k-points, spin-polarised, light settings): 20 s on 4 vCPUs (AMD EPYC)."]}}